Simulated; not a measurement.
{"formula": "Ga2S3", "space_group": "Imm2", "property": "point defect", "of": {"defect": "S vacancy", "site": ["S", "2a", 0, 0, 0.2434]}, "method": {"name": "r²SCAN supercell at one k-point, searched from several starting structures in PBEsol, corrected for its size, and set against HSE06's band edges", "program": "VASP 6.6.1, with our DFT code for the band edges and the permittivity, and pydefect 0.10.1 for the correction", "known_error": "Seven anion vacancies' levels were 0.6 eV from measured ones on average; formation energies were 0.5 eV off for Schottky and Frenkel pairs, nearly all in halides, and a like calculation of neutral oxygen vacancies was 0.8 eV off."}, "notes": ["The remaining notes are on the crystal's structure and ground state.", "The gap in r²SCAN is typically 20 to 30% too narrow, by our tests."], "caution": "Some of these results are doubtful; see the notes after them.", "values": {"host_band_gap_eV": 2.58, "stable_charges": [2, 0, -1, -2], "transition_levels": [{"charges": "+2/0", "above_valence_band_eV": 0.07, "below_conduction_band_eV": 2.51}, {"charges": "0/-1", "above_valence_band_eV": 2.05, "below_conduction_band_eV": 0.53}, {"charges": "-1/-2", "above_valence_band_eV": 2.14, "below_conduction_band_eV": 0.45}], "formation_energy_with_fermi_level_at_valence_band_top_eV": {"+2": 0.48, "0": 0.62, "-1": 2.67, "-2": 4.81}, "formation_energy_with_fermi_level_in_mid_gap_eV": 0.62, "growth_for_these_energies": {"favours_the_defect": "most", "chemical_potentials_from_elements_at_0_K_eV": {"S": -0.94}, "in_equilibrium_with": ["solid GaS from the Materials Project"]}, "opposite_growth": {"chemical_potentials_from_elements_at_0_K_eV": {"S": 0.0}, "in_equilibrium_with": ["elemental S"], "adds_to_formation_energy_eV": 0.94}, "unpaired_electrons": {"+2": 0, "0": 0, "-1": 1, "-2": 0}, "capture_of_a_carrier": {"charge_before": -1, "captures": "hole", "zero_phonon_line_eV": 2.05, "relaxation_energy_eV": 0.59, "mean_phonon_energy_meV": 28, "huang_rhys_factor": 21.3, "classical_barrier_to_nonradiative_capture_eV": 0.91, "emission_peak_if_radiative_eV": 1.46, "emission_width_at_300_K_eV": 0.43}}, "structure": {"cell": {"a": 3.677, "b": 11.139, "c": 5.365}, "sites": [["Ga", "4d", 0, 0.1592, 0], ["S", "2a", 0, 0, 0.2434], ["S", "4d", 0, 0.3337, 0.236]], "relaxed_in": "r²SCAN", "starting_structure": "a calculated one from the Alexandria database"}, "ground_state": {"method": "r²SCAN", "program": "our DFT code", "energy_above_hull_meV_per_atom": 0, "magnetic_order": "none"}, "notes_on_the_results": {"notes": ["Charges from +2 to −2 were calculated, in a supercell of 50 atoms whose images lie 11.1 Å apart. There, at one mean-value k-point, away from Γ, VASP relaxed 14 defect structures with PBEsol, and then, with r²SCAN, the best at each charge that the defect held. A relaxation stops, often at its first step in the second functional, once it is predicted to gain under 4 meV more in the first or 8 meV in the second, and that gain is counted. One that runs out of steps may have up to 50 meV left. The size correction (after Kumagai and Oba) uses a static permittivity of 7.8 to 11.1 by axis. Of two sites it is on the one that is lowest at a charge of +2, by 0.75 eV in PBEsol. Its other charges were started only there, and on another site its levels may differ.", "Aligned by the mean electrostatic potential, HSE06's valence-band top lies 0.43 eV below r²SCAN's, and its conduction-band bottom 0.20 eV above r²SCAN's, whose gap is 1.95 eV with the supercell's settings. Unless it is said below, a deep level stays put while those edges move, so its depth changes by that edge's shift.", "The level (+2/0) takes more than one electron at once (negative U), and there the charge +1 lies 1.19 eV higher.", "At a charge of +2, its 2 nearest Ga (at first 2.20 Å away) move about 0.85 Å outwards. At a charge of 0, its 2 nearest Ga (at first 2.20 Å away) move about 0.35 Å inwards. At a charge of −1, with one unpaired electron and 55% of the atoms' spin on two Ga, its 2 nearest Ga (at first 2.20 Å away) move about 0.4 Å inwards. At a charge of −2, its 2 nearest Ga (at first 2.20 Å away) move about 0.5 Å inwards.", "At a charge of −1 the defect can capture a hole from the valence-band top, which frees 2.05 eV. The atoms then move, by 4.4 amu^½ Å in mass-weighted distance, and give 0.59 eV to phonons, so the emission peaks at 1.46 eV. Of that relaxation, 0.12 eV is the correction for the cell's size, mostly for the ions' polarisation beyond it. The motion and its forces are only those within the cell. By the forces that set off that motion, the phonons' mean energy is 28 meV, and so the Huang–Rhys factor is 21. That makes the band 0.30 eV wide at half its height in the cold, and 0.43 eV at 300 K. The two states' parabolas cross 0.91 eV up, which is the classical barrier to capture without light. Any error in HSE06's gap passes into these energies. Stiff modes rule the phonons' mean energy, so the Huang–Rhys factor is a lower bound. In our tests in GaN, this method's emission peaks were 0.15 to 0.9 eV too low.", "That near the valence-band top, and at so high a charge, (+2/0) may not lie in the gap at all, given the error of the correction for the cell's size.", "With the Fermi level at the valence-band top, the formation energy is 1.74 eV at a charge of +1. By these runs that charge is never stable.", "With the Fermi level less than 0.18 eV below the conduction-band bottom its energy is below zero, so it would form until it had pushed the Fermi level back.", "The level (+2/0) lies inside r²SCAN's own valence band, and would leave the gap if it moved with that edge to HSE06's. The charge −1 is stable by only 0.04 eV, which is within this method's error, so it may not be stable at all. HSE06 often makes so wide a gap too narrow, by a few tenths of an eV or, in the widest, by over 2 eV, so levels may lie further from one edge or both than is given, and one just inside the true gap may be missed. The edges' error also passes into the formation energies of charged states, and of those with a shallow or localised carrier.", "Another form of this crystal is 3 meV per atom lower, so this one may be unstable to a distortion that this supercell can't hold."]}, "run_times": {"this_property": ["Our DFT code, r²SCAN single point (5 atoms, 72 k-points): 5 s on 4 vCPUs (AMD EPYC).", "Our DFT code, HSE06 single point with band energies (5 atoms, 72 k-points, bands at 2 k-points): 21 s on 16 vCPUs (AMD EPYC).", "Our DFT code, r²SCAN single point with band energies (5 atoms, 243 k-points, bands at 4 k-points): 7 s on 4 vCPUs (AMD EPYC).", "Our DFT code, r²SCAN DFPT Γ-point phonons, permittivity and Born charges with their ground state (5 atoms, 128 k-points, further k-points of its own for the field's response): 19 s on 16 vCPUs (AMD EPYC).", "pydefect, finite-size charge corrections, 16 runs: 2 to 3 s each on 4 vCPUs, summing to 36 s.", "Its runs, timed or not, include those on the perfect crystal, and any on an element, but not those behind its hull of competing phases."]}}